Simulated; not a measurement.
{"formula": "Ta6W", "space_group": "R-3", "property": "Bader charges", "method": {"name": "r²SCAN, with Bader's analysis of the density", "program": "our DFT code", "known_error": "In our tests on over 100 crystals, our DFT code's and VASP's mean charges of an element differed by 0.01 e in the median, and by about 0.3 e at most, in perchlorates, where our DFT code's match a calculation with all the electrons."}, "notes": ["A Bader charge is not an oxidation state: in a salt it's usually smaller, and in an alloy it also counts how the atoms share the space.", "Our own script averages the atoms' charges, and gives any maximum of the density on a bond between two like atoms of a non-metal or metalloid to those atoms.", "Electrons between the atoms, as in an electride, count as an atom's unless the density has a maximum there.", "The values leave out spin–orbit coupling."], "caution": "The crystal's structure or ground state is in some doubt; see the notes after the results.", "values": {"mean_charges_e": {"Ta": 0.12, "W": -0.74}, "mean_basin_volumes_Å3": {"Ta": 17.3, "W": 19.7}}, "structure": {"cell": {"a": 12.265, "c": 2.85}, "sites": [["Ta", "18f", 0.0473, 0.2361, 0.6789], ["W", "3a", 0, 0, 0]], "relaxed_in": "r²SCAN", "starting_structure": "a calculated one from the Alexandria database"}, "ground_state": {"method": "r²SCAN", "program": "our DFT code", "energy_above_hull_meV_per_atom": 20, "magnetic_order": "none"}, "notes_on_the_results": {"notes": ["The remaining notes are on the crystal's structure and ground state.", "Another structure of this formula, one built by analogy with a form of Ta₆Mo, in space group C2/m, lies 13 meV per atom below the crystal."]}, "run_times": {"this_property": ["Our DFT code, r²SCAN single point with Bader charges (7 atoms, 864 k-points): 57 s on 4 vCPUs (AMD EPYC)."]}}